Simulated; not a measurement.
{"material": "amorphous Ga₀.₉Hf₀.₁O₁.₅₅ on GaN", "family": "amorphous insulators on GaN and silicon carbide", "design": {"channel": "GaN", "host": "Ga", "guest": "Hf", "share": 0.1, "nitrogen": 0}, "what": "one periodic stack of amorphous Ga₀.₉Hf₀.₁O₁.₅₅ and GaN(0001), with two interfaces", "formula": "Ga164Hf5H18N120O85", "method": "Quenched from the melt with the learned potential PET-MAD, and partly relaxed in r²SCAN with the channel's inner planes held. The barriers use this stack's line-up, HSE06 edges for the channel, and dielectric-dependent PBE0 edges for the vibrating glass. The channel is two mirrored halves, whose backs are capped with hydrogen and face each other across a gap.", "check_against_measurements": {"summary": "Barriers for holes were compared with 18 photoemission values from three groups, mostly of simple oxides on GaN. A change of insulator within one group's values was 0.63 eV off, against 1.03 eV for predicting no change, but among the metal oxides alone it was hardly better than predicting no change. Barriers for electrons failed the same check (1.6 eV off, no better than no change), and oxynitrides, the interface's own dipole and the other properties are unchecked.", "properties": {"barrier for holes": {"bar": "missed, with an error in a change of 0.63 eV, where 0.5 was allowed and predicting no change gives 1.03", "least_change_taken_as_resolved": "0.65 eV"}}, "failed": {"barrier for electrons": "an error in a change of 1.63 eV, against a bar of 0.50 and 1.60 for predicting no change"}}, "known_limit": "Against 12 measured cases on GaN and SiC, ten of this method's conduction edges were within about 0.8 eV, as often high as low. MgO's was about 3 eV too low, and that of an oxide of Al and Ti 1.5 eV too high. So a change in the barrier for electrons between insulators was no better than predicting none.", "caveats": ["By our own rule, a cell is partly crystallised if its cations' strongest Bragg peak is over half a perfect crystal's. Glassy ones have 0.15 to 0.4 of it, and some lie between.", "The hybrid's gaps of these glasses can miss those of real films by about 2 eV either way. Silica's is 9.9 eV against a measured 8.9 (Afanas'ev and Stesmans, 2000), and MgO's barriers on GaN are 2.3 eV for holes and 0.1 for electrons, against a measured 1.2 and 2.8 (Supardan and colleagues, 2019)."], "against_photoemission": "This very pair wasn't compared. In the check's Ga₂O₃ on GaN, the insulator's conduction edge over the channel's valence edge is 0.38 eV below one group's measured value, and the barrier for holes is within 0.1 eV of one group's measured value. This design may miss by another amount.", "quench_ps": 14.1, "partly_crystallised": false, "strongest_bragg_peak_of_the_cations": 0.201, "barriers_ev": {"electrons": 0.966, "holes": 0.753}, "r2scan_gap_at_one_k_point_ev": 1.807, "largest_force_left_ev_angstrom": 0.119, "structure_from_learned_potential": {"lattice_angstrom": [[9.567, 5.524, 0.0], [-9.567, 5.524, 0.0], [0.0, 0.0, 46.177]], "sites_fractional": [["Ga", 0.9929, 0.4923, 0.6056], ["Ga", 0.1614, 0.8295, 0.6058], ["Ga", 0.9949, 0.9898, 0.6097], ["Ga", 0.161, 0.3279, 0.6075], ["Ga", 0.3296, 0.6617, 0.6063], ["Ga", 0.3301, 0.1602, 0.6097], ["Ga", 0.4925, 0.4937, 0.604], ["Ga", 0.6628, 0.8286, 0.608], ["Ga", 0.5003, 0.9966, 0.6077], ["Ga", 0.6589, 0.3281, 0.6087], ["Ga", 0.8235, 0.6609, 0.6074], ["Ga", 0.8302, 0.1616, 0.6064], ["N", 0.1617, 0.6616, 0.5935], ["N", 0.332, 0.9956, 0.594], ["N", 0.1621, 0.1595, 0.5958], ["N", 0.3247, 0.4941, 0.5925], ["N", 0.4969, 0.829, 0.594], ["N", 0.4928, 0.3248, 0.5932], ["N", 0.6594, 0.6634, 0.5925], ["N", 0.832, 0.9949, 0.5942], ["N", 0.6655, 0.1658, 0.5937], ["N", 0.8261, 0.4945, 0.5944], ["N", 0.9927, 0.8256, 0.5933], ["N", 0.9958, 0.3275, 0.593], ["Ga", 0.1663, 0.6662, 0.5511], ["Ga", 0.3337, 1.0, 0.5516], ["Ga", 0.1664, 0.1653, 0.5524], ["Ga", 0.3319, 0.4992, 0.5507], ["Ga", 0.5003, 0.8331, 0.5515], ["Ga", 0.499, 0.3312, 0.5513], ["Ga", 0.6662, 0.6671, 0.5508], ["Ga", 0.8339, 0.9992, 0.5517], ["Ga", 0.6666, 0.167, 0.5515], ["Ga", 0.8318, 0.4993, 0.5516], ["Ga", 0.9987, 0.8326, 0.5513], ["Ga", 0.9997, 0.3323, 0.551], ["N", 0.0, 0.5, 0.5375], ["N", 0.1667, 0.8333, 0.5375], ["N", 0.0, 0.0, 0.5375], ["N", 0.1667, 0.3333, 0.5375], ["N", 0.3333, 0.6667, 0.5375], ["N", 0.3333, 0.1667, 0.5375], ["N", 0.5, 0.5, 0.5375], ["N", 0.6667, 0.8333, 0.5375], ["N", 0.5, 0.0, 0.5375], ["N", 0.6667, 0.3333, 0.5375], ["N", 0.8333, 0.6667, 0.5375], ["N", 0.8333, 0.1667, 0.5375], ["Ga", 0.0, 0.5, 0.4951], ["Ga", 0.1667, 0.8333, 0.4951], ["Ga", 0.0, 0.0, 0.4951], ["Ga", 0.1667, 0.3333, 0.4951], ["Ga", 0.3333, 0.6667, 0.4951], ["Ga", 0.3333, 0.1667, 0.4951], ["Ga", 0.5, 0.5, 0.4951], ["Ga", 0.6667, 0.8333, 0.4951], ["Ga", 0.5, 0.0, 0.4951], ["Ga", 0.6667, 0.3333, 0.4951], ["Ga", 0.8333, 0.6667, 0.4951], ["Ga", 0.8333, 0.1667, 0.4951], ["N", 0.1667, 0.6667, 0.4813], ["N", 0.3333, 1.0, 0.4813], ["N", 0.1667, 0.1667, 0.4813], ["N", 0.3333, 0.5, 0.4813], ["N", 0.5, 0.8333, 0.4813], ["N", 0.5, 0.3333, 0.4813], ["N", 0.6667, 0.6667, 0.4813], ["N", 0.8333, 1.0, 0.4813], ["N", 0.6667, 0.1667, 0.4813], ["N", 0.8333, 0.5, 0.4813], ["N", 0.0, 0.8333, 0.4813], ["N", 1.0, 0.3333, 0.4813], ["Ga", 0.1667, 0.6667, 0.4389], ["Ga", 0.3333, 1.0, 0.4389], ["Ga", 0.1667, 0.1667, 0.4389], ["Ga", 0.3333, 0.5, 0.4389], ["Ga", 0.5, 0.8333, 0.4389], ["Ga", 0.5, 0.3333, 0.4389], ["Ga", 0.6667, 0.6667, 0.4389], ["Ga", 0.8333, 1.0, 0.4389], ["Ga", 0.6667, 0.1667, 0.4389], ["Ga", 0.8333, 0.5, 0.4389], ["Ga", 0.0, 0.8333, 0.4389], ["Ga", 1.0, 0.3333, 0.4389], ["N", 0.0, 0.5, 0.425], ["N", 0.1667, 0.8333, 0.425], ["N", 0.0, 0.0, 0.425], ["N", 0.1667, 0.3333, 0.425], ["N", 0.3333, 0.6667, 0.425], ["N", 0.3333, 0.1667, 0.425], ["N", 0.5, 0.5, 0.425], ["N", 0.6667, 0.8333, 0.425], ["N", 0.5, 0.0, 0.425], ["N", 0.6667, 0.3333, 0.425], ["N", 0.8333, 0.6667, 0.425], ["N", 0.8333, 0.1667, 0.425], ["Ga", 0.0, 0.5, 0.3826], ["Ga", 0.1667, 0.8333, 0.3826], ["Ga", 0.0, 0.0, 0.3826], ["Ga", 0.1667, 0.3333, 0.3826], ["Ga", 0.3333, 0.6667, 0.3826], ["Ga", 0.3333, 0.1667, 0.3826], ["Ga", 0.5, 0.5, 0.3826], ["Ga", 0.6667, 0.8333, 0.3826], ["Ga", 0.5, 0.0, 0.3826], ["Ga", 0.6667, 0.3333, 0.3826], ["Ga", 0.8333, 0.6667, 0.3826], ["Ga", 0.8333, 0.1667, 0.3826], ["N", 0.1667, 0.6667, 0.3688], ["N", 0.3333, 1.0, 0.3688], ["N", 0.1667, 0.1667, 0.3688], ["N", 0.3333, 0.5, 0.3688], ["N", 0.5, 0.8333, 0.3688], ["N", 0.5, 0.3333, 0.3688], ["N", 0.6667, 0.6667, 0.3688], ["N", 0.8333, 1.0, 0.3688], ["N", 0.6667, 0.1667, 0.3688], ["N", 0.8333, 0.5, 0.3688], ["N", 0.0, 0.8333, 0.3688], ["N", 1.0, 0.3333, 0.3688], ["H", 0.3333, 1.0, 0.3467], ["H", 0.1667, 0.1667, 0.3467], ["H", 0.3333, 0.5, 0.3467], ["H", 0.5, 0.8333, 0.3467], ["H", 0.6667, 0.6667, 0.3467], ["H", 0.6667, 0.1667, 0.3467], ["H", 0.8333, 0.5, 0.3467], ["H", 0.0, 0.8333, 0.3467], ["H", 1.0, 0.3333, 0.3467], ["Ga", 0.0023, 0.5031, 0.9993], ["Ga", 0.1673, 0.8274, 0.0016], ["Ga", 0.0058, 0.9999, 0.9989], ["Ga", 0.1686, 0.3336, 0.006], ["Ga", 0.3381, 0.6705, 0.9991], ["Ga", 0.3354, 0.1625, 0.9971], ["Ga", 0.5063, 0.5053, 0.9978], ["Ga", 0.6702, 0.8355, 0.0013], ["Ga", 0.5, 0.9974, 0.0004], ["Ga", 0.6706, 0.331, 0.9992], ["Ga", 0.8357, 0.6662, 0.9991], ["Ga", 0.8337, 0.1673, 0.0007], ["N", 0.1703, 0.6613, 0.0149], ["N", 0.3326, 0.9989, 0.0141], ["N", 0.1728, 0.1677, 0.0131], ["N", 0.3372, 0.5011, 0.0126], ["N", 0.5031, 0.834, 0.0148], ["N", 0.5013, 0.3334, 0.0112], ["N", 0.6701, 0.6679, 0.0141], ["N", 0.84, 0.0029, 0.0138], ["N", 0.6668, 0.1646, 0.0143], ["N", 0.8333, 0.498, 0.014], ["N", 0.0018, 0.8333, 0.0137], ["N", 0.0021, 0.3347, 0.0139], ["Ga", 0.1671, 0.6655, 0.0564], ["Ga", 0.3334, 0.0, 0.056], ["Ga", 0.1677, 0.165, 0.0564], ["Ga", 0.3358, 0.5021, 0.0562], ["Ga", 0.5005, 0.8338, 0.0565], ["Ga", 0.5003, 0.3332, 0.0548], ["Ga", 0.6676, 0.6668, 0.056], ["Ga", 0.8344, 0.0003, 0.056], ["Ga", 0.6663, 0.1663, 0.0563], ["Ga", 0.833, 0.4999, 0.0559], ["Ga", 0.9998, 0.833, 0.056], ["Ga", 0.9989, 0.334, 0.0568], ["N", 0.0, 0.5, 0.0701], ["N", 0.1667, 0.8333, 0.0701], ["N", 0.0, 0.0, 0.0701], ["N", 0.1667, 0.3333, 0.0701], ["N", 0.3333, 0.6667, 0.0701], ["N", 0.3333, 0.1667, 0.0701], ["N", 0.5, 0.5, 0.0701], ["N", 0.6667, 0.8333, 0.0701], ["N", 0.5, 0.0, 0.0701], ["N", 0.6667, 0.3333, 0.0701], ["N", 0.8333, 0.6667, 0.0701], ["N", 0.8333, 0.1667, 0.0701], ["Ga", 0.0, 0.5, 0.1125], ["Ga", 0.1667, 0.8333, 0.1125], ["Ga", 0.0, 0.0, 0.1125], ["Ga", 0.1667, 0.3333, 0.1125], ["Ga", 0.3333, 0.6667, 0.1125], ["Ga", 0.3333, 0.1667, 0.1125], ["Ga", 0.5, 0.5, 0.1125], ["Ga", 0.6667, 0.8333, 0.1125], ["Ga", 0.5, 0.0, 0.1125], ["Ga", 0.6667, 0.3333, 0.1125], ["Ga", 0.8333, 0.6667, 0.1125], ["Ga", 0.8333, 0.1667, 0.1125], ["N", 0.1667, 0.6667, 0.1264], ["N", 0.3333, 1.0, 0.1264], ["N", 0.1667, 0.1667, 0.1264], ["N", 0.3333, 0.5, 0.1264], ["N", 0.5, 0.8333, 0.1264], ["N", 0.5, 0.3333, 0.1264], ["N", 0.6667, 0.6667, 0.1264], ["N", 0.8333, 1.0, 0.1264], ["N", 0.6667, 0.1667, 0.1264], ["N", 0.8333, 0.5, 0.1264], ["N", 0.0, 0.8333, 0.1264], ["N", 1.0, 0.3333, 0.1264], ["Ga", 0.1667, 0.6667, 0.1687], ["Ga", 0.3333, 1.0, 0.1687], ["Ga", 0.1667, 0.1667, 0.1687], ["Ga", 0.3333, 0.5, 0.1687], ["Ga", 0.5, 0.8333, 0.1687], ["Ga", 0.5, 0.3333, 0.1687], ["Ga", 0.6667, 0.6667, 0.1687], ["Ga", 0.8333, 1.0, 0.1687], ["Ga", 0.6667, 0.1667, 0.1687], ["Ga", 0.8333, 0.5, 0.1687], ["Ga", 0.0, 0.8333, 0.1687], ["Ga", 1.0, 0.3333, 0.1687], ["N", 0.0, 0.5, 0.1826], ["N", 0.1667, 0.8333, 0.1826], ["N", 0.0, 0.0, 0.1826], ["N", 0.1667, 0.3333, 0.1826], ["N", 0.3333, 0.6667, 0.1826], ["N", 0.3333, 0.1667, 0.1826], ["N", 0.5, 0.5, 0.1826], ["N", 0.6667, 0.8333, 0.1826], ["N", 0.5, 0.0, 0.1826], ["N", 0.6667, 0.3333, 0.1826], ["N", 0.8333, 0.6667, 0.1826], ["N", 0.8333, 0.1667, 0.1826], ["Ga", 0.0, 0.5, 0.225], ["Ga", 0.1667, 0.8333, 0.225], ["Ga", 0.0, 0.0, 0.225], ["Ga", 0.1667, 0.3333, 0.225], ["Ga", 0.3333, 0.6667, 0.225], ["Ga", 0.3333, 0.1667, 0.225], ["Ga", 0.5, 0.5, 0.225], ["Ga", 0.6667, 0.8333, 0.225], ["Ga", 0.5, 0.0, 0.225], ["Ga", 0.6667, 0.3333, 0.225], ["Ga", 0.8333, 0.6667, 0.225], ["Ga", 0.8333, 0.1667, 0.225], ["N", 0.1667, 0.6667, 0.2388], ["N", 0.3333, 1.0, 0.2388], ["N", 0.1667, 0.1667, 0.2388], ["N", 0.3333, 0.5, 0.2388], ["N", 0.5, 0.8333, 0.2388], ["N", 0.5, 0.3333, 0.2388], ["N", 0.6667, 0.6667, 0.2388], ["N", 0.8333, 1.0, 0.2388], ["N", 0.6667, 0.1667, 0.2388], ["N", 0.8333, 0.5, 0.2388], ["N", 0.0, 0.8333, 0.2388], ["N", 1.0, 0.3333, 0.2388], ["H", 0.3333, 1.0, 0.2609], ["H", 0.1667, 0.1667, 0.2609], ["H", 0.3333, 0.5, 0.2609], ["H", 0.5, 0.8333, 0.2609], ["H", 0.6667, 0.6667, 0.2609], ["H", 0.6667, 0.1667, 0.2609], ["H", 0.8333, 0.5, 0.2609], ["H", 0.0, 0.8333, 0.2609], ["H", 1.0, 0.3333, 0.2609], ["O", 0.1527, 0.8128, 0.6462], ["O", 0.8216, 0.9549, 0.6938], ["O", 0.885, 0.5844, 0.7597], ["O", 0.8265, 0.9934, 0.8033], ["Ga", 0.8491, 0.0163, 0.948], ["Ga", 0.535, 0.7145, 0.9385], ["Ga", 0.5021, 0.1572, 0.9415], ["O", 0.6926, 0.2715, 0.7514], ["Ga", 0.197, 0.503, 0.786], ["Ga", 0.8208, 0.8158, 0.6688], ["Ga", 0.5037, 0.8163, 0.7565], ["O", 0.4634, 0.4748, 0.643], ["Ga", 0.3506, 0.4812, 0.7236], ["Ga", 0.9126, 0.1582, 0.8883], ["Ga", 0.9434, 0.9981, 0.7264], ["O", 0.6704, 0.6931, 0.914], ["O", 0.4015, 0.1195, 0.7453], ["Ga", 0.4716, 0.2653, 0.8144], ["O", 0.3327, 0.5199, 0.8113], ["O", 0.9224, 0.3313, 0.7018], ["Ga", 0.7403, 0.5642, 0.8255], ["O", 0.7738, 0.6477, 0.6461], ["O", 0.3227, 0.9691, 0.6927], ["Ga", 0.7619, 0.1732, 0.7281], ["Ga", 0.7722, 0.6348, 0.7381], ["Ga", 0.4321, 0.5708, 0.8452], ["Hf", 0.1594, 0.4597, 0.8917], ["O", 0.5459, 0.1308, 0.9057], ["O", 0.5335, 0.5495, 0.9588], ["O", 0.1419, 0.072, 0.8358], ["Ga", 0.2068, 0.0042, 0.7377], ["O", 0.0155, 0.4314, 0.8542], ["O", 0.4731, 0.8131, 0.9123], ["Ga", 0.8484, 0.3425, 0.9397], ["O", 0.8237, 0.494, 0.917], ["O", 0.1748, 0.8252, 0.7433], ["Ga", 0.84, 0.2984, 0.8405], ["O", 0.5566, 0.3969, 0.9125], ["O", 0.5464, 0.3166, 0.6998], ["O", 0.8518, 0.7487, 0.8074], ["Ga", 0.4878, 0.3143, 0.7384], ["Ga", 0.7959, 0.4061, 0.7816], ["O", 0.0919, 0.2503, 0.8761], ["O", 0.4815, 0.9967, 0.9608], ["Ga", 0.7507, 0.9395, 0.842], ["Ga", 0.3235, 0.4949, 0.6644], ["O", 0.0791, 0.7547, 0.8551], ["Ga", 0.7044, 0.4278, 0.885], ["O", 0.4184, 0.768, 0.7211], ["O", 0.8692, 0.8853, 0.8588], ["O", 0.4121, 0.9403, 0.852], ["O", 0.3487, 0.5453, 0.7589], ["O", 0.6696, 0.302, 0.9589], ["Ga", 0.3514, 0.8379, 0.939], ["O", 0.8871, 0.5184, 0.8168], ["O", 0.3113, 0.6224, 0.8656], ["O", 0.0959, 0.056, 0.7589], ["O", 0.3085, 0.2995, 0.7327], ["O", 0.5734, 0.7981, 0.8503], ["Ga", 0.151, 0.6548, 0.659], ["Ga", 0.0814, 0.6942, 0.7735], ["Ga", 0.5227, 0.0784, 0.7674], ["O", 0.0954, 0.9899, 0.7051], ["Ga", 0.1769, 0.0094, 0.9269], ["O", 0.5886, 0.5024, 0.7506], ["O", 0.3246, 0.1211, 0.6497], ["O", 0.1267, 0.6567, 0.6976], ["O", 0.3348, 0.1445, 0.9564], ["O", 0.158, 0.785, 0.9636], ["O", 0.9009, 0.1343, 0.7434], ["O", 0.9965, 0.9447, 0.6492], ["O", 0.8342, 0.2671, 0.8002], ["Ga", 0.2847, 0.8098, 0.7147], ["O", 0.3758, 0.7013, 0.9602], ["O", 0.2572, 0.1651, 0.9023], ["Ga", 0.3349, 0.9116, 0.813], ["O", 0.126, 0.6041, 0.9094], ["O", 0.6851, 0.2869, 0.8595], ["O", 0.4683, 0.1027, 0.8038], ["O", 0.2836, 0.4478, 0.922], ["O", 0.1545, 0.3405, 0.6481], ["Ga", 0.1654, 0.9707, 0.6688], ["Hf", 0.6124, 0.4889, 0.6727], ["Ga", 0.0543, 0.5973, 0.8377], ["O", 0.8017, 0.1181, 0.8552], ["Ga", 0.4797, 0.5337, 0.7856], ["O", 0.0994, 0.2992, 0.7848], ["O", 0.382, 0.317, 0.7876], ["O", 0.842, 0.6534, 0.9596], ["Ga", 0.4983, 0.1246, 0.8686], ["O", 0.002, 0.4857, 0.6462], ["O", 0.8416, 0.1731, 0.9606], ["Ga", 0.2289, 0.2058, 0.863], ["O", 0.1632, 0.6369, 0.8041], ["O", 0.2073, 0.4601, 0.6992], ["O", 0.592, 0.7374, 0.7762], ["O", 0.6543, 0.1047, 0.6945], ["O", 0.1527, 0.8618, 0.8004], ["O", 0.6315, 0.0125, 0.7517], ["Ga", 0.6834, 0.5527, 0.9366], ["O", 0.8447, 0.8259, 0.747], ["Ga", 0.9873, 0.3234, 0.6647], ["Ga", 0.7792, 0.829, 0.7836], ["Hf", 0.0265, 0.6793, 0.9309], ["O", 0.25, 0.8944, 0.9165], ["O", 0.3555, 0.4065, 0.8686], ["O", 0.9966, 0.8418, 0.9131], ["Hf", 0.0258, 0.8709, 0.8333], ["O", 0.6853, 0.8598, 0.9614], ["O", 0.8484, 0.1642, 0.6469], ["O", 0.7611, 0.5855, 0.8647], ["O", 0.0887, 0.5284, 0.7557], ["O", 0.7626, 0.6487, 0.6983], ["Ga", 0.7079, 0.0084, 0.6685], ["O", 0.6825, 0.8478, 0.6482], ["O", 0.4677, 0.531, 0.6926], ["Hf", 0.5026, 0.1388, 0.6744], ["O", 0.6455, 0.3954, 0.802], ["O", 0.4053, 0.8729, 0.7802], ["O", 0.542, 0.0175, 0.6467], ["Ga", 0.0729, 0.4884, 0.7177], ["O", 0.9356, 0.3105, 0.9089], ["O", 0.9842, 0.4944, 0.9601], ["O", 0.6235, 0.3252, 0.6484], ["O", 0.0156, 0.0228, 0.9591], ["O", 0.8395, 0.9946, 0.9088], ["O", 0.4138, 0.2148, 0.8518], ["Ga", 0.2129, 0.239, 0.769], ["Ga", 0.376, 0.3641, 0.9081], ["Ga", 0.4385, 0.8083, 0.8732], ["O", 0.3092, 0.6447, 0.6471], ["Ga", 0.909, 0.1662, 0.7837], ["Ga", 0.8352, 0.8244, 0.8967], ["O", 0.5704, 0.5637, 0.8219]]}, "structure_after_r2scan": {"lattice_angstrom": [[9.567, 5.524, 0.0], [-9.567, 5.524, 0.0], [0.0, 0.0, 46.177]], "sites_fractional": [["Ga", 0.9957, 0.4953, 0.606], ["Ga", 0.164, 0.8321, 0.6062], ["Ga", 0.9976, 0.9921, 0.61], ["Ga", 0.1636, 0.3305, 0.6081], ["Ga", 0.3321, 0.6638, 0.6066], ["Ga", 0.333, 0.1629, 0.6098], ["Ga", 0.4948, 0.4953, 0.6044], ["Ga", 0.6656, 0.8311, 0.6086], ["Ga", 0.5027, 0.9992, 0.6082], ["Ga", 0.6614, 0.3307, 0.6086], ["Ga", 0.8262, 0.6635, 0.6076], ["Ga", 0.8327, 0.164, 0.6069], ["N", 0.1644, 0.6642, 0.5936], ["N", 0.3344, 0.9978, 0.5941], ["N", 0.1645, 0.162, 0.596], ["N", 0.3271, 0.4962, 0.5928], ["N", 0.4995, 0.8313, 0.5944], ["N", 0.4951, 0.327, 0.5932], ["N", 0.6614, 0.6655, 0.5928], ["N", 0.8344, 0.9971, 0.5944], ["N", 0.668, 0.1679, 0.5938], ["N", 0.829, 0.4973, 0.5944], ["N", 0.9954, 0.828, 0.5934], ["N", 0.9983, 0.3302, 0.5933], ["Ga", 0.1666, 0.6667, 0.5512], ["Ga", 0.3342, 0.0004, 0.5518], ["Ga", 0.1665, 0.1657, 0.5525], ["Ga", 0.332, 0.4994, 0.5509], ["Ga", 0.5005, 0.8335, 0.5517], ["Ga", 0.4991, 0.3315, 0.5513], ["Ga", 0.6664, 0.6674, 0.5511], ["Ga", 0.834, 0.9994, 0.5519], ["Ga", 0.667, 0.1673, 0.5516], ["Ga", 0.8321, 0.4996, 0.5517], ["Ga", 0.999, 0.8328, 0.5515], ["Ga", 1.0, 0.3327, 0.5512], ["N", 0.0, 0.5, 0.5375], ["N", 0.1667, 0.8333, 0.5375], ["N", 0.0, 0.0, 0.5375], ["N", 0.1667, 0.3333, 0.5375], ["N", 0.3333, 0.6667, 0.5375], ["N", 0.3333, 0.1667, 0.5375], ["N", 0.5, 0.5, 0.5375], ["N", 0.6667, 0.8333, 0.5375], ["N", 0.5, 0.0, 0.5375], ["N", 0.6667, 0.3333, 0.5375], ["N", 0.8333, 0.6667, 0.5375], ["N", 0.8333, 0.1667, 0.5375], ["Ga", 0.0, 0.5, 0.4951], ["Ga", 0.1667, 0.8333, 0.4951], ["Ga", 0.0, 0.0, 0.4951], ["Ga", 0.1667, 0.3333, 0.4951], ["Ga", 0.3333, 0.6667, 0.4951], ["Ga", 0.3333, 0.1667, 0.4951], ["Ga", 0.5, 0.5, 0.4951], ["Ga", 0.6667, 0.8333, 0.4951], ["Ga", 0.5, 0.0, 0.4951], ["Ga", 0.6667, 0.3333, 0.4951], ["Ga", 0.8333, 0.6667, 0.4951], ["Ga", 0.8333, 0.1667, 0.4951], ["N", 0.1667, 0.6667, 0.4813], ["N", 0.3333, 1.0, 0.4813], ["N", 0.1667, 0.1667, 0.4813], ["N", 0.3333, 0.5, 0.4813], ["N", 0.5, 0.8333, 0.4813], ["N", 0.5, 0.3333, 0.4813], ["N", 0.6667, 0.6667, 0.4813], ["N", 0.8333, 1.0, 0.4813], ["N", 0.6667, 0.1667, 0.4813], ["N", 0.8333, 0.5, 0.4813], ["N", 0.0, 0.8333, 0.4813], ["N", 1.0, 0.3333, 0.4813], ["Ga", 0.1667, 0.6667, 0.4389], ["Ga", 0.3333, 1.0, 0.4389], ["Ga", 0.1667, 0.1667, 0.4389], ["Ga", 0.3333, 0.5, 0.4389], ["Ga", 0.5, 0.8333, 0.4389], ["Ga", 0.5, 0.3333, 0.4389], ["Ga", 0.6667, 0.6667, 0.4389], ["Ga", 0.8333, 1.0, 0.4389], ["Ga", 0.6667, 0.1667, 0.4389], ["Ga", 0.8333, 0.5, 0.4389], ["Ga", 0.0, 0.8333, 0.4389], ["Ga", 1.0, 0.3333, 0.4389], ["N", 0.0, 0.5, 0.425], ["N", 0.1667, 0.8333, 0.425], ["N", 0.0, 0.0, 0.425], ["N", 0.1667, 0.3333, 0.425], ["N", 0.3333, 0.6667, 0.425], ["N", 0.3333, 0.1667, 0.425], ["N", 0.5, 0.5, 0.425], ["N", 0.6667, 0.8333, 0.425], ["N", 0.5, 0.0, 0.425], ["N", 0.6667, 0.3333, 0.425], ["N", 0.8333, 0.6667, 0.425], ["N", 0.8333, 0.1667, 0.425], ["Ga", 0.0, 0.5, 0.3826], ["Ga", 0.1667, 0.8333, 0.3826], ["Ga", 0.0, 0.0, 0.3826], ["Ga", 0.1667, 0.3333, 0.3826], ["Ga", 0.3333, 0.6667, 0.3826], ["Ga", 0.3333, 0.1667, 0.3826], ["Ga", 0.5, 0.5, 0.3826], ["Ga", 0.6667, 0.8333, 0.3826], ["Ga", 0.5, 0.0, 0.3826], ["Ga", 0.6667, 0.3333, 0.3826], ["Ga", 0.8333, 0.6667, 0.3826], ["Ga", 0.8333, 0.1667, 0.3826], ["N", 0.1667, 0.6667, 0.3688], ["N", 0.3333, 1.0, 0.3688], ["N", 0.1667, 0.1667, 0.3688], ["N", 0.3333, 0.5, 0.3688], ["N", 0.5, 0.8333, 0.3688], ["N", 0.5, 0.3333, 0.3688], ["N", 0.6667, 0.6667, 0.3688], ["N", 0.8333, 1.0, 0.3688], ["N", 0.6667, 0.1667, 0.3688], ["N", 0.8333, 0.5, 0.3688], ["N", 0.0, 0.8333, 0.3688], ["N", 1.0, 0.3333, 0.3688], ["H", 0.3333, 1.0, 0.3467], ["H", 0.1667, 0.1667, 0.3467], ["H", 0.3333, 0.5, 0.3467], ["H", 0.5, 0.8333, 0.3467], ["H", 0.6667, 0.6667, 0.3467], ["H", 0.6667, 0.1667, 0.3467], ["H", 0.8333, 0.5, 0.3467], ["H", 0.0, 0.8333, 0.3467], ["H", 1.0, 0.3333, 0.3467], ["Ga", 0.0014, 0.5054, 0.9999], ["Ga", 0.1691, 0.8341, 0.9998], ["Ga", 0.0053, 0.0036, 0.9993], ["Ga", 0.1684, 0.336, 0.0061], ["Ga", 0.3382, 0.6745, 0.9989], ["Ga", 0.3367, 0.168, 0.9973], ["Ga", 0.5057, 0.5109, 0.9983], ["Ga", 0.671, 0.8401, 0.0015], ["Ga", 0.5013, 0.001, 0.9996], ["Ga", 0.6685, 0.3326, 0.9983], ["Ga", 0.834, 0.6677, 0.9997], ["Ga", 0.8328, 0.1707, 0.0011], ["N", 0.17, 0.6678, 0.0139], ["N", 0.3335, 0.0026, 0.0137], ["N", 0.1728, 0.1706, 0.0135], ["N", 0.3362, 0.5049, 0.0129], ["N", 0.5032, 0.837, 0.0148], ["N", 0.5021, 0.339, 0.0113], ["N", 0.671, 0.6725, 0.0144], ["N", 0.8401, 0.0067, 0.0143], ["N", 0.6663, 0.1676, 0.0145], ["N", 0.8321, 0.4999, 0.014], ["N", 0.0021, 0.8355, 0.0132], ["N", 0.0023, 0.338, 0.0142], ["Ga", 0.1673, 0.667, 0.0559], ["Ga", 0.3334, 0.0002, 0.0557], ["Ga", 0.1678, 0.1654, 0.0564], ["Ga", 0.3358, 0.5028, 0.0563], ["Ga", 0.5004, 0.8344, 0.0563], ["Ga", 0.5006, 0.334, 0.0547], ["Ga", 0.6677, 0.6675, 0.0561], ["Ga", 0.8343, 0.0007, 0.0563], ["Ga", 0.6657, 0.1665, 0.0562], ["Ga", 0.8323, 0.4996, 0.0558], ["Ga", 0.0001, 0.8331, 0.0557], ["Ga", 0.9989, 0.3342, 0.0568], ["N", 0.0, 0.5, 0.0701], ["N", 0.1667, 0.8333, 0.0701], ["N", 0.0, 0.0, 0.0701], ["N", 0.1667, 0.3333, 0.0701], ["N", 0.3333, 0.6667, 0.0701], ["N", 0.3333, 0.1667, 0.0701], ["N", 0.5, 0.5, 0.0701], ["N", 0.6667, 0.8333, 0.0701], ["N", 0.5, 0.0, 0.0701], ["N", 0.6667, 0.3333, 0.0701], ["N", 0.8333, 0.6667, 0.0701], ["N", 0.8333, 0.1667, 0.0701], ["Ga", 0.0, 0.5, 0.1125], ["Ga", 0.1667, 0.8333, 0.1125], ["Ga", 0.0, 0.0, 0.1125], ["Ga", 0.1667, 0.3333, 0.1125], ["Ga", 0.3333, 0.6667, 0.1125], ["Ga", 0.3333, 0.1667, 0.1125], ["Ga", 0.5, 0.5, 0.1125], ["Ga", 0.6667, 0.8333, 0.1125], ["Ga", 0.5, 0.0, 0.1125], ["Ga", 0.6667, 0.3333, 0.1125], ["Ga", 0.8333, 0.6667, 0.1125], ["Ga", 0.8333, 0.1667, 0.1125], ["N", 0.1667, 0.6667, 0.1264], ["N", 0.3333, 1.0, 0.1264], ["N", 0.1667, 0.1667, 0.1264], ["N", 0.3333, 0.5, 0.1264], ["N", 0.5, 0.8333, 0.1264], ["N", 0.5, 0.3333, 0.1264], ["N", 0.6667, 0.6667, 0.1264], ["N", 0.8333, 1.0, 0.1264], ["N", 0.6667, 0.1667, 0.1264], ["N", 0.8333, 0.5, 0.1264], ["N", 0.0, 0.8333, 0.1264], ["N", 1.0, 0.3333, 0.1264], ["Ga", 0.1667, 0.6667, 0.1687], ["Ga", 0.3333, 1.0, 0.1687], ["Ga", 0.1667, 0.1667, 0.1687], ["Ga", 0.3333, 0.5, 0.1687], ["Ga", 0.5, 0.8333, 0.1687], ["Ga", 0.5, 0.3333, 0.1687], ["Ga", 0.6667, 0.6667, 0.1687], ["Ga", 0.8333, 1.0, 0.1687], ["Ga", 0.6667, 0.1667, 0.1687], ["Ga", 0.8333, 0.5, 0.1687], ["Ga", 0.0, 0.8333, 0.1687], ["Ga", 1.0, 0.3333, 0.1687], ["N", 0.0, 0.5, 0.1826], ["N", 0.1667, 0.8333, 0.1826], ["N", 0.0, 0.0, 0.1826], ["N", 0.1667, 0.3333, 0.1826], ["N", 0.3333, 0.6667, 0.1826], ["N", 0.3333, 0.1667, 0.1826], ["N", 0.5, 0.5, 0.1826], ["N", 0.6667, 0.8333, 0.1826], ["N", 0.5, 0.0, 0.1826], ["N", 0.6667, 0.3333, 0.1826], ["N", 0.8333, 0.6667, 0.1826], ["N", 0.8333, 0.1667, 0.1826], ["Ga", 0.0, 0.5, 0.225], ["Ga", 0.1667, 0.8333, 0.225], ["Ga", 0.0, 0.0, 0.225], ["Ga", 0.1667, 0.3333, 0.225], ["Ga", 0.3333, 0.6667, 0.225], ["Ga", 0.3333, 0.1667, 0.225], ["Ga", 0.5, 0.5, 0.225], ["Ga", 0.6667, 0.8333, 0.225], ["Ga", 0.5, 0.0, 0.225], ["Ga", 0.6667, 0.3333, 0.225], ["Ga", 0.8333, 0.6667, 0.225], ["Ga", 0.8333, 0.1667, 0.225], ["N", 0.1667, 0.6667, 0.2388], ["N", 0.3333, 1.0, 0.2388], ["N", 0.1667, 0.1667, 0.2388], ["N", 0.3333, 0.5, 0.2388], ["N", 0.5, 0.8333, 0.2388], ["N", 0.5, 0.3333, 0.2388], ["N", 0.6667, 0.6667, 0.2388], ["N", 0.8333, 1.0, 0.2388], ["N", 0.6667, 0.1667, 0.2388], ["N", 0.8333, 0.5, 0.2388], ["N", 0.0, 0.8333, 0.2388], ["N", 1.0, 0.3333, 0.2388], ["H", 0.3333, 1.0, 0.2609], ["H", 0.1667, 0.1667, 0.2609], ["H", 0.3333, 0.5, 0.2609], ["H", 0.5, 0.8333, 0.2609], ["H", 0.6667, 0.6667, 0.2609], ["H", 0.6667, 0.1667, 0.2609], ["H", 0.8333, 0.5, 0.2609], ["H", 0.0, 0.8333, 0.2609], ["H", 1.0, 0.3333, 0.2609], ["O", 0.1593, 0.819, 0.6466], ["O", 0.8303, 0.9657, 0.6943], ["O", 0.8941, 0.5995, 0.7605], ["O", 0.8374, 0.0083, 0.8041], ["Ga", 0.8517, 0.0278, 0.948], ["Ga", 0.5354, 0.7357, 0.939], ["Ga", 0.485, 0.1409, 0.9386], ["O", 0.7008, 0.2855, 0.7517], ["Ga", 0.205, 0.5184, 0.7866], ["Ga", 0.827, 0.8232, 0.6697], ["Ga", 0.5126, 0.8291, 0.7572], ["O", 0.4667, 0.4766, 0.6435], ["Ga", 0.3672, 0.4977, 0.7244], ["Ga", 0.9325, 0.182, 0.8883], ["Ga", 0.9527, 0.0114, 0.7271], ["O", 0.6798, 0.7191, 0.9151], ["O", 0.4109, 0.133, 0.7458], ["Ga", 0.4812, 0.279, 0.8154], ["O", 0.3412, 0.541, 0.8123], ["O", 0.9321, 0.3416, 0.7023], ["Ga", 0.7444, 0.574, 0.828], ["O", 0.7789, 0.6542, 0.6461], ["O", 0.3306, 0.9794, 0.6931], ["Ga", 0.7693, 0.1847, 0.7287], ["Ga", 0.7815, 0.6502, 0.7387], ["Ga", 0.4382, 0.5808, 0.8464], ["Hf", 0.1609, 0.4841, 0.8938], ["O", 0.5839, 0.1959, 0.9041], ["O", 0.5301, 0.5699, 0.96], ["O", 0.1418, 0.0936, 0.8353], ["Ga", 0.217, 0.0188, 0.7379], ["O", 0.0168, 0.4565, 0.8576], ["O", 0.4766, 0.8303, 0.9124], ["Ga", 0.839, 0.342, 0.9402], ["O", 0.8297, 0.4904, 0.9163], ["O", 0.184, 0.8392, 0.7436], ["Ga", 0.8488, 0.3201, 0.8403], ["O", 0.5568, 0.4186, 0.9145], ["O", 0.5557, 0.3266, 0.6997], ["O", 0.859, 0.7605, 0.8087], ["Ga", 0.5013, 0.3279, 0.7384], ["Ga", 0.8025, 0.4213, 0.7822], ["O", 0.1085, 0.2837, 0.8746], ["O", 0.4811, 0.9956, 0.9605], ["Ga", 0.7642, 0.9598, 0.8431], ["Ga", 0.3293, 0.5, 0.6652], ["O", 0.0851, 0.7758, 0.8556], ["Ga", 0.6919, 0.4154, 0.8874], ["O", 0.4266, 0.7789, 0.722], ["O", 0.8793, 0.8987, 0.8597], ["O", 0.4195, 0.9513, 0.8525], ["O", 0.3574, 0.5573, 0.7597], ["O", 0.6629, 0.2975, 0.9588], ["Ga", 0.334, 0.8346, 0.9375], ["O", 0.8897, 0.5274, 0.8183], ["O", 0.3194, 0.6349, 0.8669], ["O", 0.107, 0.0724, 0.7587], ["O", 0.3227, 0.3151, 0.7336], ["O", 0.5876, 0.8181, 0.8513], ["Ga", 0.1573, 0.6611, 0.6594], ["Ga", 0.09, 0.7085, 0.7735], ["Ga", 0.5312, 0.0913, 0.7679], ["O", 0.1036, 0.0009, 0.7053], ["Ga", 0.1845, 0.026, 0.9275], ["O", 0.5979, 0.5164, 0.7501], ["O", 0.3302, 0.1273, 0.6497], ["O", 0.1367, 0.6656, 0.6981], ["O", 0.3333, 0.1563, 0.9572], ["O", 0.1592, 0.8058, 0.9604], ["O", 0.9087, 0.1465, 0.744], ["O", 0.0018, 0.9499, 0.6495], ["O", 0.8467, 0.2846, 0.8001], ["Ga", 0.2926, 0.8202, 0.7153], ["O", 0.3706, 0.7083, 0.96], ["O", 0.2512, 0.1821, 0.9028], ["Ga", 0.3437, 0.927, 0.8131], ["O", 0.1549, 0.6503, 0.9129], ["O", 0.6838, 0.2961, 0.8557], ["O", 0.4782, 0.1169, 0.8041], ["O", 0.2869, 0.4666, 0.9218], ["O", 0.1586, 0.3472, 0.6486], ["Ga", 0.172, 0.9779, 0.6693], ["Hf", 0.6208, 0.4983, 0.6728], ["Ga", 0.0582, 0.6173, 0.8383], ["O", 0.8173, 0.1399, 0.8559], ["Ga", 0.4862, 0.5476, 0.7872], ["O", 0.1095, 0.315, 0.7849], ["O", 0.388, 0.3335, 0.7899], ["O", 0.8314, 0.6529, 0.9599], ["Ga", 0.5075, 0.135, 0.8681], ["O", 0.0069, 0.4923, 0.6467], ["O", 0.8432, 0.1816, 0.9613], ["Ga", 0.238, 0.2252, 0.8624], ["O", 0.1653, 0.6492, 0.8048], ["O", 0.219, 0.4692, 0.7002], ["O", 0.6009, 0.7504, 0.7768], ["O", 0.6624, 0.1157, 0.6948], ["O", 0.163, 0.8799, 0.8005], ["O", 0.6395, 0.0253, 0.7521], ["Ga", 0.6717, 0.5713, 0.9371], ["O", 0.8543, 0.8402, 0.7481], ["Ga", 0.9915, 0.3296, 0.6652], ["Ga", 0.787, 0.8411, 0.7848], ["Hf", 0.004, 0.6681, 0.9322], ["O", 0.3195, 0.9768, 0.9173], ["O", 0.378, 0.4194, 0.8685], ["O", 0.0096, 0.8515, 0.9147], ["Hf", 0.0351, 0.8915, 0.8327], ["O", 0.6869, 0.8738, 0.962], ["O", 0.8529, 0.1705, 0.6473], ["O", 0.7571, 0.5799, 0.8673], ["O", 0.1005, 0.5445, 0.7558], ["O", 0.7723, 0.6624, 0.6985], ["Ga", 0.714, 0.0151, 0.6694], ["O", 0.6893, 0.8549, 0.6487], ["O", 0.4796, 0.5452, 0.6926], ["Hf", 0.51, 0.1477, 0.6745], ["O", 0.6509, 0.4125, 0.8016], ["O", 0.4141, 0.8853, 0.7809], ["O", 0.5467, 0.0235, 0.6471], ["Ga", 0.0842, 0.4977, 0.7183], ["O", 0.9516, 0.3267, 0.9116], ["O", 0.9791, 0.4995, 0.9608], ["O", 0.6287, 0.3317, 0.6481], ["O", 0.0136, 0.0296, 0.9599], ["O", 0.8585, 0.0163, 0.9088], ["O", 0.4109, 0.2141, 0.8516], ["Ga", 0.2243, 0.2549, 0.7697], ["Ga", 0.3751, 0.3779, 0.9086], ["Ga", 0.4489, 0.8209, 0.8732], ["O", 0.3134, 0.6484, 0.6473], ["Ga", 0.92, 0.1815, 0.7843], ["Ga", 0.8491, 0.8425, 0.8977], ["O", 0.5797, 0.5819, 0.8231]]}, "definitions": "The barrier for holes is the channel's valence edge less the insulator's, and that for electrons is the insulator's conduction edge less the channel's. By our own rule, the glass's valence edge passes over one filled level for every 20 anions, which in oxides usually puts it 0.2 to 0.7 eV under the highest, and with nitrogen can put it further. Its conduction edge passes over up to as many empty levels that are spread over fewer than ten atoms.", "run_times": ["r²SCAN and HSE06 on the channel's crystal (4 atoms): 11 s on 16 vCPUs (Intel Xeon).", "melt, quench and vibrations of the glass with PET-MAD, 6 runs (120 atoms): 2,593 to 2,874 s each on 4 vCPUs (AMD EPYC).", "r²SCAN relaxation of the glass in the DFT code, 6 runs (120 atoms): 208 to 909 s each on 16 vCPUs (AMD EPYC, Intel Xeon).", "levels of the glass in the DFT code, once with HSE06 and twice with dielectric-dependent PBE0, 6 runs (120 atoms): 415 to 1,217 s each on 16 vCPUs (AMD EPYC, Intel Xeon).", "melt and quench of the insulator on the channel with PET-MAD, 10 runs (302 atoms): 1,265 to 1,930 s each on 16 vCPUs (AMD EPYC).", "r²SCAN relaxation of the stack in the DFT code, 10 runs (392 atoms): 365 to 1,472 s each on 16 vCPUs (AMD EPYC, Intel Xeon)."]}